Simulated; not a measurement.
{"formula": "Y2Pd3", "space_group": "Immm", "property": "optical response and colour of a metal", "method": {"name": "r²SCAN", "program": "dft", "known_error": "In our tests on 21 metals, its reflectance near 633 nm missed the measured one by 4 percentage points in the median, but by 19 to 28 in copper, TiN and AuAl₂, and in an earlier test by 38 in VN."}, "notes": ["The spectrum is that of independent particles, without local fields or spin–orbit coupling. The free electrons' damping isn't calculated, but taken as 0.1 eV. The transitions between bands are smeared by 0.1 eV, and their lifetimes, which would smooth peaks and dips, are left out.", "A reflectance is a flat surface's at normal incidence, and the colour is that of its mirror reflection in daylight. They and ε are means over polarisations. The film is free-standing and has that mean ε, and the sunlight is AM1.5G. The sphere is far smaller than the wavelength, and a value for a range is a mean over photon energy. The dip is the lowest clear local minimum from 390 to 750 nm, and its place is only rough.", "The lowest plasmon is taken as the first energy at which ε₁ rises through zero with an ε₂ under 2, or under 5 if that zero is sharp. The strongest peak of energy loss can lie far higher. Over 8 eV ε₁ often grazes zero, so the plasmon can be many eV wide, and another zero could have counted. Its energy hasn't been tested against measurement."], "structure": {"cell": {"a": 4.026, "b": 6.61, "c": 7.746}, "sites": [["Y", "4i", 0, 0, 0.2747], ["Pd", "2b", 0, 0.5, 0.5], ["Pd", "4g", 0, 0.2964, 0]], "relaxed_in": "r²SCAN", "starting_structure": "a calculated one from the Alexandria database"}, "values": {"unscreened_plasma_energy_of_free_electrons_eV": 4.33, "least_unscreened_plasma_energy_over_polarisations_eV": 4.15, "polarisation_of_plasmon_and_onset": "none, as they are those of the mean ε", "lowest_plasmon_eV": 10.42, "interband_onset_eV": null, "reflectance_percent": {"450 nm": 43, "550 nm": 44, "633 nm": 46, "650 nm": 48}, "permittivity_at_633_nm": {"ε1": -0.27, "ε2": 12}, "dip_in_reflectance": {"wavelength_nm": 420, "reflectance_percent": 41}, "interband_ε2": {"0.5 eV": 51, "0.75 eV": 30, "1 eV": 19, "1.25 eV": 21, "1.5 eV": 18, "2 eV": 12, "3 eV": 11, "5 eV": 7.9}, "plasmonic_quality_−ε1/ε2_at_633_nm": 0.02, "colour_CIELAB": {"L*": 72, "a*": -1, "b*": 2, "C*": 2}, "sunlight_absorbed_by_an_opaque_piece_percent": 46, "daylight_through_a_10_nm_film_percent": 34, "width_of_hyperbolic_range_eV": 0.0, "absorption_of_a_small_sphere_in_water_um2_per_um3": {"400 to 700 nm": 18, "700 to 1350 nm": 7.5}, "mean_interband_ε2_from_800_to_2500_nm": 26}, "ground_state": {"method": "r²SCAN", "program": "dft", "energy_above_hull_meV_per_atom": 49, "magnetic_order": "none"}, "notes_on_the_results": {"notes": ["The free electrons' plasma energy is 4.33 eV (4.5 along a, 4.2 along b and 4.3 along c). The mean ε₁ first rises through zero at 1.98 eV, but with an ε₂ of 12 that is too damped to count as a plasmon. The lowest zero that is sharp, or has little loss, is the plasmon at 10.42 eV.", "The mean ε₂ of the transitions between bands is already over 1 at 0.3 eV, the lowest energy that is looked at, so no onset is given. A clear window, in which it stays under 1 just above the plasmon, is looked for only where the plasmon lies under 5 eV.", "At 633 nm, by axis, ε is −2.5 + 10i along a, 0.64 + 16i along b and 1.1 + 10i along c. Depending on the polarisation, it reflects 49% along a, 50% along b and 41% along c, a contrast of 9 points.", "The absorption of a small sphere of it in water has no strong, clear peak between 0.5 and 5 eV, but rises to 66 μm² per μm³ by 5 eV. The sphere's plasmon needs ε₁ near −3.5 and a small ε₂.", "From 2.20 eV to 4.27 eV, ε₁ is negative for one polarisation and positive for another, and that is the widest of several such stretches. But to count as hyperbolic it has to be larger in size than ε₂ in both, and no such range is 0.05 eV wide. Within that stretch it comes nearest at 2.44 eV, where ε is 1.2 + 12i along a, −3.2 + 14i along b and 4.8 + 11i along c."]}, "run_times": {"this_property": ["r²SCAN single point with independent-particle optics (5 atoms, 576 k-points, 288-point k-mesh for the optics, 95 bands, k·p interpolation between the k-points): 51 s on 4 vCPUs (AMD EPYC)."]}}